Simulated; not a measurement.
{"title": "Infrared bands before and after a step. First ligand exchange, on dried amorphous SiO₂, with strained, exposed Si and 1.4 free OH per nm²: HfCl₄ binds at O–H and loses Cl as HCl", "sort": "first ligand exchange", "process": "Steps of this sort occur in a precursor's half-cycle of atomic layer deposition. These molecules and this surface are one of many combinations that were calculated for comparison, and need not be a working process.", "equation": "O–H* + HfCl₄ → O–HfCl₃* + HCl", "notation": "A star marks what is bound to the surface.", "surface": "dried amorphous SiO₂, with strained, exposed Si and 1.4 free OH per nm²", "molecules": ["HfCl₄, hafnium tetrachloride", "HCl, hydrogen chloride"], "series": [{"series": "on several surfaces: HfCl₄ binds at X–H and loses Cl as HCl", "what_changes": "the surface", "here": "dried amorphous SiO₂, with strained, exposed Si and 1.4 free OH per nm²"}, {"series": "on dried amorphous SiO₂, with strained, exposed Si and 1.4 free OH per nm²: MCl₄ binds at O–H and loses Cl as HCl", "what_changes": "the central atom M", "here": "Hf"}, {"series": "on dried amorphous SiO₂, with strained, exposed Si and 1.4 free OH per nm²: HfL₄ binds at O–H and loses L as HL", "what_changes": "the ligand L", "here": "Cl"}], "method": {"structures": "The slab was cut from a glass that the learned potential PET-MAD-S 1.6 quenched from the melt, and that r²SCAN+rVV10 relaxed to zero stress. Its lower part is held, and the cut bonds there are capped with H or OH. That potential chose which silanols to condense, and annealed the top, and r²SCAN+rVV10 then chose among several forms. This is one patch of 1.5 nm² of one glass, whose sites differ from each other and from other patches'. It has strained small rings, and hollows about 5 Å deep. Its two silanols are a vicinal pair, with no hydrogen bond. One top Si is strongly flattened, and may be unusually reactive. A learned potential (or in a few steps a rule) proposed the step's product, and r²SCAN+rVV10 in our DFT code relaxed it and the surface before the step. Lower forms may exist. The periodic cell is 12.05 by 12.04 Å at 91°, with about 10 Å of vacuum along z. For this record each method relaxed all but the 34 held atoms again, in that same cell, by our quasi-Newton optimiser on VASP's forces, to 0.015 eV/Å unless a doubt says otherwise.", "dft": "Plane-wave PAW DFT in VASP 6.6.1, with a cutoff of 520 eV, the Γ point alone, Gaussian smearing of 0.01 eV, a dipole correction, and no spin unless a note says so. A value is r²SCAN+rVV10's unless it names another method.", "vibrations": "Each method's force constants are from central differences of its forces, at ±0.03 Å, or ±0.015 Å for an H on C, N, O, F or another H. Only the atoms whose positions are listed move: the added and the reacting groups, some other groups whose bond to H the step stretches, shortens or turns, and some of the atoms that hold them. The others are held in place, and atoms that a translation of the slab relates share their constants.", "bands": "A band gathers nearby modes with one assignment, and gives their summed intensity and their mean wavenumber, weighted by the intensities of r²SCAN+rVV10's modes. Another method's modes, and those with every moving H replaced by D, are matched by overlap, and left out where that is poor. Modes under 300 cm⁻¹ aren't given, nor the slab's own, nor most that are dark because like groups move out of phase. A band's coupling is the kinetic energy that the held neighbours would have as free masses, as a share of its own. It's stated from 4%, where the band is less sure, and the band is left out from 8%, or from 30% for a ligand's own motion. Some that are given still lie among the slab's own phonons, and would mix with them.", "assignments": "Our code makes the assignments, by each bond's share of the potential energy and the bends' kinetic energies. Shares are rough for bends, and for bonds in a ring or a bridge, so a name with a share under half is unsure too. “On” lists a group's bonded neighbours, and a dash says nothing of a bond's order. Symmetric and antisymmetric compare a bridge's bonds to like atoms, and otherwise the like bonds of the atom that is named first. A force constant is the Cartesian one between the bond's two atoms, along the bond, and not a valence one.", "intensities": "An intensity is the usual double-harmonic one, per mole of cells, for only the named directions of the field. The normal one is from the slope of the whole cell's dipole, so it includes the slab's screening, and is that for a field in the vacuum. That slope is found from the forces in fields of ±0.1 V/Å in PBEsol, and otherwise from the displacements. The in-plane one sums both directions, from PBEsol's Born charges by perturbation theory, with no dipole correction. These are rough on so few k-points, and what their sum misses zero by is taken off the slab's own heavy atoms. ", "anharmonicity": "“With anharmonicity” is an estimate for stretches of H, which takes each bond as a Morse oscillator whose exponent is from DFT's forces at ±0.06 Å, with one exponent for all of a carbon's H. It's rough for hydrogen-bonded groups."}, "known_errors": ["Against 27 measured bands of groups on oxides and nitrides, mostly as powders or films, r²SCAN+rVV10's wavenumbers (with anharmonicity for stretches of H, and otherwise harmonic) are a median 1.5% off, or 27 cm⁻¹, with 11 too high. 25 are within 6%, and the worst is 9% off. Of 24 differences of 20 cm⁻¹ or more between like bands, 19 have the right sign, and their median error is 60%. 2 more measured bands couldn't be matched with a calculated one. 1 hadn't finished, and couldn't turn the verdict. That missed our marks, which were a median of 2.5%, nine in ten within 6%, four signs in five, and differences to 50%.", "Intensities weren't checked on surfaces. In 21 measured bands of 8 small gases, r²SCAN+rVV10's are a median 18% off, and lie between 0.7 and 1.6 times the measured ones, which are themselves unsure by 10 to 20%.", "On 10 structures, letting one more shell of atoms move moved the bands above 1200 cm⁻¹ by a median of under 0.1% (at most 0.9%), and moved or split the lower ones by a median 0.7% (at most 7.4%). The former's intensities of over 10 km/mol changed by a median of under 1% (at most 87%).", "The former's intensities of over 10 km/mol changed by a median 3% (at most 25%).", "Wavenumbers are unscaled, and are for this one structure at rest, with its periodic images moving in phase. Overtones, Fermi resonances, line widths, temperature, other conformers and sites, and coupling to groups that are held are all left out."], "before_the_step": {"moving_atoms": "SiHO", "modes_given": "3 of 9", "bands": [{"assignment": "O–H stretch of OH on Si", "at": "O94", "modes": 1, "harmonic_per_cm": {"r²SCAN+rVV10": 3845, "rev-vdW-DF2": 3715, "PBEsol": 3744}, "with_anharmonicity_per_cm": 3660, "harmonic_with_D_per_cm": 2800, "bond_Å": {"r²SCAN+rVV10": 0.96, "rev-vdW-DF2": 0.97, "PBEsol": 0.97}, "force_constant_eV_per_Å2": 50.7}, {"assignment": "Si–O stretch of OH on Si", "at": "O94", "share_percent": 80, "mixed_with": "motion of the slab's own bonds (16%)", "modes": 1, "harmonic_per_cm": {"r²SCAN+rVV10": 955, "rev-vdW-DF2": 926, "PBEsol": 937}, "harmonic_with_D_per_cm": 933, "bond_Å": {"r²SCAN+rVV10": 1.622, "rev-vdW-DF2": 1.635, "PBEsol": 1.63}, "force_constant_eV_per_Å2": 28.1}, {"assignment": "bend of OH on Si", "at": "O94", "share_percent": 70, "modes": 1, "harmonic_per_cm": {"r²SCAN+rVV10": 854, "rev-vdW-DF2": 835, "PBEsol": 832}}], "strongest_left_out_for_their_coupling": ["torsion of OH on Si"], "agreement": "rev-vdW-DF2's wavenumbers lie a mean 2.9% below r²SCAN+rVV10's, and it agrees on the order of 1 of 1 pair of bands 20 to 200 cm⁻¹ apart. PBEsol's wavenumbers lie a mean 2.4% below r²SCAN+rVV10's, and it agrees on the order of 1 of 1 pair of bands 20 to 200 cm⁻¹ apart.", "positions_Å": "Si79 11.40 6.35 13.70; O94 12.15 5.25 14.63; H95 11.72 4.40 14.76"}, "after_the_step": {"moving_atoms": "HfSiOCl₃", "modes_given": "4 of 18", "bands": [{"assignment": "Si–O stretch of O on Hf and Si", "at": "O94", "share_percent": 66, "mixed_with": "Hf–O stretch of O on Hf and Si (33%)", "modes": 1, "harmonic_per_cm": {"r²SCAN+rVV10": 1027, "rev-vdW-DF2": 994, "PBEsol": 1020}, "bond_Å": {"r²SCAN+rVV10": 1.628, "rev-vdW-DF2": 1.639, "PBEsol": 1.634}, "force_constant_eV_per_Å2": 21.6}, {"assignment": "antisymmetric Hf–Cl stretch of Cl on Hf", "at": "Cl99 Cl100", "modes": 2, "harmonic_per_cm": {"r²SCAN+rVV10": 395, "rev-vdW-DF2": 384, "PBEsol": 393}, "range_per_cm": [391, 399], "by_field_per_cm": {"normal": 399, "in_plane": 392}, "bond_Å": {"r²SCAN+rVV10": 2.313, "rev-vdW-DF2": 2.32, "PBEsol": 2.307}, "force_constant_eV_per_Å2": 16.0}, {"assignment": "symmetric Hf–Cl stretch of Cl on Hf", "at": "Cl97", "modes": 1, "harmonic_per_cm": {"r²SCAN+rVV10": 379, "rev-vdW-DF2": 369, "PBEsol": 377}, "normal_intensity_km_per_mol": {"r²SCAN+rVV10": 0.1, "rev-vdW-DF2": 0.0, "PBEsol": 2.1}, "bond_Å": {"r²SCAN+rVV10": 2.321, "rev-vdW-DF2": 2.328, "PBEsol": 2.311}, "force_constant_eV_per_Å2": 15.3}], "strongest_left_out_for_their_coupling": ["Hf–O stretch of O on Hf and Si"], "agreement": "rev-vdW-DF2's wavenumbers lie a mean 2.9% below r²SCAN+rVV10's. PBEsol's wavenumbers lie a mean 0.6% below r²SCAN+rVV10's."}, "difference_spectrum": {"about": "r²SCAN+rVV10's harmonic spectrum of the moving groups alone, after the step less before, for a field along the normal, with Gaussian lines 20 cm⁻¹ wide at half height. These are its largest peaks above 1090 cm⁻¹ that come from the bands given, each as the km/mol of one line of the same height. A band that only shifts makes a loss beside a gain, though one of the two can be too low or too weak to be listed. Gases aren't included. Nor are any groups that were held, whose intensities can change by as much or more, as an adsorbate screens or turns them.", "peaks": [{"per_cm": 3845, "mostly": "O–H stretch of OH on Si"}], "held_groups": "By PBEsol's forces in fields of ±0.1 V/Å, and with each bond as a local mode, the held bonds' stretches' summed normal intensity goes from 0 to 0 km/mol for 1 O–H."}, "run_times": ["r²SCAN+rVV10 relaxation in VASP, after a rough warm-up in PBEsol, 2 runs (95 to 98 atoms): 393 to 697 s each on 32 vCPUs (AMD EPYC, Intel Xeon).", "r²SCAN+rVV10 force constants and dipole derivatives by finite differences in VASP, after a rough warm-up in PBEsol, 4 runs (95 to 98 atoms): 826 to 4,707 s each on 32 vCPUs (AMD EPYC, Intel Xeon).", "rev-vdW-DF2 relaxation in VASP, after a rough warm-up in PBEsol, 2 runs (95 to 98 atoms): 769 to 1,099 s each on 16 vCPUs (AMD EPYC).", "rev-vdW-DF2 force constants and dipole derivatives by finite differences in VASP, after a rough warm-up in PBEsol, 3 runs (95 to 98 atoms): 873 to 6,684 s each on 16 vCPUs (AMD EPYC, Intel Xeon).", "PBEsol relaxation in VASP, after a rough warm-up in PBEsol, 2 runs (95 to 98 atoms): 1,606 to 2,096 s each on 16 vCPUs (AMD EPYC, Intel Xeon).", "PBEsol force constants and dipole derivatives by finite differences in VASP, after a rough warm-up in PBEsol, 3 runs (95 to 98 atoms): 518 to 3,250 s each on 16 vCPUs (AMD EPYC, Intel Xeon).", "PBEsol Born charges by perturbation theory in VASP, after a rough warm-up in PBEsol, 2 runs (95 to 98 atoms): 1,517 to 2,935 s each on 16 vCPUs (AMD EPYC).", "PBEsol forces in two fields along the normal in VASP, after a rough warm-up in PBEsol, 2 runs (95 to 98 atoms): 281 to 308 s each on 16 vCPUs (AMD EPYC)."]}